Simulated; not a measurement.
{"formula": "Cr2O(PO4)", "space_group": "C2/c", "property": "relaxed structure and formation energy", "method": {"name": "r²SCAN+U (U = 1 eV on Cr)", "program": "dft", "known_error": "On oxides and halides with a U in our tests, it missed measured formation enthalpies by 0.03 eV per atom and volumes by 1% on average. Its competing phases and elements may have used any of our builds. Put on one zero, their energies agreed within 0.13 meV per atom in nine of ten, but about one magnetic run in fifty ended in another state."}, "notes": ["A learned potential took the relaxation's first steps, and DFT finished it. No distortion of lower symmetry was looked for, except any that an order of spins or orbitals brings, so the crystal may be unstable against one.", "The hull is built from a list of measured and predicted phases of these elements, in the same method. Most of those were relaxed by a learned potential and then loosely by DFT, which in a few left the potential's cell as it was.", "The energies of the metals with a U, and of O₂, F₂ and Cl₂, each have a shift that is fitted to measured formation enthalpies.", "A label such as Cr1 counts that element's sites, in the structure's order.", "The formation energy is relative to Cr's fitted energy, black P (measured enthalpies usually start from red P or else from white P, which lies higher) and O₂'s fitted energy.", "The relaxed crystal is itself among the listed phases, one from the Materials Project.", "In our tests on oxides, the gap in r²SCAN with a U missed measured ones by 0.5 eV on average, and was about as often too wide as too narrow.", "r²SCAN+U can choose the wrong magnetic order, or give one to a crystal that really has none."], "caution": "Some of these results are doubtful; see the notes after them.", "values": {"formation_energy_eV_per_atom": -2.332, "energy_above_hull_meV_per_atom": 40, "band_gap_eV": 1.12, "gap_is_direct": false, "least_direct_gap_eV": 1.16, "density_g_per_cm3": 3.99, "volume_Å3_per_atom": 11.19, "magnetic_order": "antiferromagnetic", "kind_of_order_is_decided_in_this_method": true, "net_moment_μB_per_formula_unit": 0.0, "dimensions_of_bonding": 3, "is_polar": false, "nearest_neighbours_Å": {"P–O": 1.52, "Cr–O": 2.0}, "neighbours": {"Cr1": "6 O (2 at 2.00, 2 at 2.06 and 2 at 2.42 Å)", "Cr2": "6 O (4 at 2.00 and 2 at 2.01 Å) [CrO₆ octahedron, angles 82 to 98°]", "P": "4 O (2 at 1.52 and 2 at 1.55 Å)", "O1": "4 Cr (2 at 2.01 and 2 at 2.06 Å)", "O2": "1 P at 1.52 Å and 2 Cr at 2.00 and 2.42 Å", "O3": "1 P at 1.55 Å and 2 Cr at 2.00 Å"}, "shortest_distances_of_other_pairs_Å": {"Cr–Cr": 2.73}, "lowest_mixture_of_other_formulas": [{"formula": "CrPO4", "space_group": "Imma", "share_of_atoms": 0.6, "formation_energy_eV_per_atom": -2.47, "structure_is_from": "the Materials Project"}, {"formula": "Cr2O3", "space_group": "R-3c", "share_of_atoms": 0.375, "formation_energy_eV_per_atom": -2.375, "structure_is_from": "the Materials Project"}, {"formula": "P", "share_of_atoms": 0.025}], "energy_above_that_mixture_meV_per_atom": 40}, "structure": {"cell": {"a": 7.382, "b": 8.049, "c": 6.98, "beta": 120.32}, "sites": [["Cr", "4a", 0, 0, 0], ["Cr", "4c", 0.25, 0.25, 0], ["P", "4e", 0, 0.4021, 0.25], ["O", "4e", 0, 0.8639, 0.25], ["O", "8f", 0.0472, 0.2906, 0.1046], ["O", "8f", 0.1902, 0.4807, 0.8785]], "relaxed_in": "r²SCAN+U (U = 1 eV on Cr)", "before_relaxation": {"source": "a calculated one from the Materials Project", "space_group": "C2/c", "cell": {"a": 7.539, "b": 8.09, "c": 7.146, "beta": 120.66}, "sites": [["Cr", "4a", 0, 0, 0], ["Cr", "4c", 0.25, 0.25, 0], ["P", "4e", 0, 0.3968, 0.25], ["O", "4e", 0, 0.8625, 0.25], ["O", "8f", 0.056, 0.2834, 0.1153], ["O", "8f", 0.1876, 0.4866, 0.8867]]}}, "notes_on_the_results": {"notes": ["Through its 6 O, each Cr shares faces with 2 Cr, and corners with 4 Cr (Cr–O–Cr 116 to 126°) and 4 P. Through its 4 O, P shares corners with 8 Cr.", "Another structure of this formula, one from the Materials Project in space group Pnma, lies 2 meV per atom below the crystal, which counts as a tie, and its volume is about 2% smaller.", "Occupations of the d shells' natural orbitals, out of 1 for each spin, with U = 1 eV on Cr: Cr1, majority 0.99, 0.98, 0.95 × 2, 0.24 and minority 0.17, 0.08, 0.06, 0.05, 0.03; Cr2, majority 0.98 × 3, 0.32, 0.26 and minority 0.24, 0.21, 0.12, 0.08 × 2.", "The electrons with a U may settle in several states, and this is the lowest that a search found in this cell.", "The band gap is indirect, from the zone-boundary point k = (0.5, 0.5, −0.5) to the zone-boundary point k = (0, 1, 0). The least direct gap lies at the zone-boundary point k = (0.5, 0.5, −0.5). Here k is in the reciprocal axes of the conventional cell."]}, "run_times": {"relaxation_and_ground_state": ["The learned potential PET-OMat, first guess at the structure, which DFT may not use (16 atoms): 9 s on 4 vCPUs (AMD EPYC).", "r²SCAN+U single point, 7 runs (16 atoms, spin-polarised): from 8 s (32 k-points, light settings) to 48 s (200 k-points) on 4 vCPUs, summing to 2.8 min.", "r²SCAN+U single point, 16 runs (spin-polarised, light settings): from 7 s (16 atoms, 120 k-points) to 28 s (32 atoms, 60 k-points) on 16 vCPUs (AMD EPYC), summing to 4.2 min.", "r²SCAN+U search for the lowest filling of the orbitals, 2 runs (16 atoms, 18 k-points, spin-polarised, light settings): 13 to 66 s each on 4 vCPUs.", "r²SCAN+U relaxation (16 atoms, 100 k-points, spin-polarised, 7 steps): 4 s on one H100 GPU.", "r²SCAN+U relaxation, 3 runs (spin-polarised): from 38 s (16 atoms, 60 k-points, 6 steps) to 2.4 min (32 atoms, 30 k-points, 7 steps) on 4 vCPUs (Intel Xeon 6975P-C), summing to 4.6 min.", "r²SCAN+U single point with band energies, 2 runs (16 atoms, 200 k-points, spin-polarised): 4 s (bands at 99 k-points) and 4 s (bands at 149 k-points) on one H100 GPU.", "Together these used 1.7 vCPU-hours and 12 s of an H100."]}}